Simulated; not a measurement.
{"formula": "Sc2Ni3PtGa2", "space_group": "P3m1", "property": "relaxed structure and formation energy", "method": {"name": "r²SCAN", "program": "dft", "known_error": "On alloys and other crystals with few anions or none in our tests, it missed measured formation enthalpies by 0.05 eV per atom and volumes by 1.5% on average. Its competing phases and elements may have used any of our builds. Put on one zero, their energies agreed within 0.13 meV per atom in nine of ten, but about one magnetic run in fifty ended in another state."}, "notes": ["A learned potential took the relaxation's first steps, and DFT finished it. No distortion of lower symmetry was looked for, except any that an order of spins or orbitals brings, so the crystal may be unstable against one.", "The values with spin–orbit coupling rest on a further run, with no atom moved. All the others leave it out.", "The hull is built from a list of measured and predicted phases of these elements, in the same method. Most of those were relaxed by a learned potential and then loosely by DFT, which in a few left the potential's cell as it was.", "In our tests the cohesive energies of 22 transition metals missed by 0.4 eV per atom on average, and a compound carries its elements' errors in proportion.", "The states at the Fermi level are averaged over about 0.1 eV.", "A label such as Sc1 counts that element's sites, in the structure's order.", "The formation energy is relative to hcp Sc (ferromagnetic in r²SCAN, unlike the real metal; the moments lower that metal by about 40 meV per Sc atom), ferromagnetic fcc Ni, fcc Pt and α-Ga.", "Our list of phases has no other structure of this formula, so none was compared."], "values": {"formation_energy_eV_per_atom": -0.707, "energy_above_hull_meV_per_atom": 47, "cohesive_energy_eV_per_atom": 4.88, "band_gap_eV": 0.0, "states_at_fermi_level_per_eV_per_atom": 0.68, "unenhanced_sommerfeld_coefficient_mJ_per_K2_per_mol_of_atoms": 1.6, "density_g_per_cm3": 8.32, "volume_Å3_per_atom": 14.98, "magnetic_order": "none", "formation_energy_with_spin_orbit_eV_per_atom": -0.702, "band_gap_with_spin_orbit_eV": 0.0, "states_at_fermi_level_with_spin_orbit_per_eV_per_atom": 0.66, "dimensions_of_bonding": 3, "is_polar": true, "nearest_neighbours_Å": {"Ni–Ga": 2.45, "Pt–Ga": 2.54, "Sc–Ni": 2.6}, "neighbours": {"Sc1": "5 Ni (1 at 2.64, 3 at 2.74 and 1 at 2.87 Å), 3 Pt at 2.74 Å and 6 Ga (3 at 3.12 and 3 at 3.29 Å)", "Sc2": "7 Ni (1 at 2.60, 3 at 2.72 and 3 at 2.73 Å), 1 Pt at 2.86 Å and 6 Ga at 3.07 Å", "Ni1": "3 Ga at 2.45 Å, 4 Sc (1 at 2.64 and 3 at 2.72 Å) and 4 Ni at 2.69 Å", "Ni2": "3 Ga at 2.45 Å, 1 Ni at 2.69 Å, 4 Sc (3 at 2.73 and 1 at 2.87 Å) and 3 Pt at 2.81 Å", "Ni3": "3 Ga at 2.46 Å, 4 Sc (1 at 2.60 and 3 at 2.74 Å), 3 Ni at 2.69 Å and 1 Pt at 2.74 Å", "Pt": "3 Ga at 2.54 Å, 4 Sc (3 at 2.74 and 1 at 2.86 Å) and 4 Ni (1 at 2.74 and 3 at 2.81 Å)", "Ga1": "6 Ni (3 at 2.45 and 3 at 2.46 Å) and 6 Sc (3 at 3.07 and 3 at 3.12 Å)", "Ga2": "3 Ni at 2.45 Å, 3 Pt at 2.54 Å and 6 Sc (3 at 3.07 and 3 at 3.29 Å)"}, "shortest_distances_of_other_pairs_Å": {"Ga–Ga": 3.9}, "lowest_mixture_of_other_formulas": [{"formula": "Sc6Ni16Ga7", "space_group": "Fm-3m", "share_of_atoms": 0.604, "formation_energy_eV_per_atom": -0.554, "structure_is_by_analogy": true}, {"formula": "ScPtGa", "space_group": "Pnma", "share_of_atoms": 0.271, "formation_energy_eV_per_atom": -1.152, "structure_is_from": "the Materials Project"}, {"formula": "ScPt", "space_group": "Cmcm", "share_of_atoms": 0.069, "formation_energy_eV_per_atom": -1.32, "structure_is_from": "OQMD"}, {"formula": "Ni3Ga", "space_group": "Pm-3m", "share_of_atoms": 0.056, "formation_energy_eV_per_atom": -0.278, "structure_is_from": "the Materials Project"}], "energy_above_that_mixture_meV_per_atom": 47}, "structure": {"cell": {"a": 4.108, "c": 8.203}, "sites": [["Sc", "1a", 0, 0, 0], ["Sc", "1b", "1/3", "2/3", 0.4848], ["Ni", "1a", 0, 0, 0.3223], ["Ni", "1a", 0, 0, 0.6497], ["Ni", "1b", "1/3", "2/3", 0.1675], ["Pt", "1b", "1/3", "2/3", 0.8329], ["Ga", "1c", "2/3", "1/3", 0.2466], ["Ga", "1c", "2/3", "1/3", 0.7223]], "relaxed_in": "r²SCAN", "before_relaxation": {"source": "a calculated one from the Open Quantum Materials Database", "space_group": "P3m1", "cell": {"a": 4.149, "c": 8.214}, "sites": [["Sc", "1a", 0, 0, 0], ["Sc", "1b", "1/3", "2/3", 0.4867], ["Ni", "1a", 0, 0, 0.3251], ["Ni", "1a", 0, 0, 0.6494], ["Ni", "1b", "1/3", "2/3", 0.1676], ["Pt", "1b", "1/3", "2/3", 0.8351], ["Ga", "1c", "2/3", "1/3", 0.2474], ["Ga", "1c", "2/3", "1/3", 0.7234]]}}, "notes_on_the_results": {"notes": ["The ScPt in the mixture lies 15 meV per atom below a measured form, which is in space group Pm-3m (COD 1523662).", "No lower state came from starting with parallel or opposed spins."]}, "run_times": {"relaxation_and_ground_state": ["The learned potential PET-OMat, first guess at the structure, which DFT may not use (8 atoms): 13 s on 4 vCPUs (AMD EPYC).", "r²SCAN single point, 11 runs (8 atoms): from 14 s (450 k-points, light settings) to 31 s (882 k-points) on 4 vCPUs (AMD EPYC), summing to 3.8 min.", "r²SCAN single point, 2 runs (16 atoms, spin-polarised, light settings): 14 s (225 k-points) and 40 s (288 k-points) on 16 vCPUs (AMD EPYC).", "r²SCAN relaxation, 2 runs (8 atoms): 8 s (405 k-points, 5 steps) and 16 s (882 k-points, 4 steps) on 16 vCPUs (AMD EPYC).", "r²SCAN single point with band energies (8 atoms, 450 k-points, bands at 212 k-points): 14 s on 16 vCPUs (AMD EPYC).", "r²SCAN single point with density of states (8 atoms, 196 k-points, 1,568-point k-mesh for the density of states): 24 s on 4 vCPUs (AMD EPYC).", "r²SCAN+SOC single point with density of states (8 atoms, 196 k-points, 1,568-point k-mesh for the density of states): 29 s on 16 vCPUs (AMD EPYC).", "Together these used 50 vCPU-minutes."]}}